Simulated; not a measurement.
{"series": "abstraction by a radical, as the crystal changes (reaction: H(g) + H* → H₂(g); face: (001)-2×2; cover of the other sites: H; at a surface P atom)", "what_changes": "the crystal", "about": "These values are gathered from the members' own records, and the series may have further members that aren't given here. A pair of members is compared in the methods that have both. The methods disagree on it if two put it in opposite orders, each by more than any stated margin, and it's otherwise too close to tell if one is within that margin. Signs are counted likewise. A percentage is null where the mean size is within the margin. Agreement between methods doesn't show that they're right.", "quantities": [{"quantity": "the reaction energy, in eV", "methods_and_checks": ["Plane-wave PAW DFT on slabs in the DFT code, with no zero-point terms. A learned potential proposed the structures, r²SCAN+rVV10 converged them, and any other method is a single point on those. This sort of step missed our check against measurements. Against 3 measured activation energies for an H atom to take hydrogen from silicon or diamond, with zero-point terms added and the lowest of our mechanisms for each, r²SCAN+rVV10 was off by 0.15 eV on average (131% of their mean size), and too low in each. Most of that error is diamond's, as silicon has almost no barrier. RPBE has no dispersion term, so can put a state that dispersion binds, as it does a large adsorbed molecule, far too high. The methods' agreement is therefore also counted without it."], "members": [{"member": "GaP", "r²SCAN+rVV10": -1.26, "HSE06-D3(BJ)": -1.06, "rev-vdW-DF2": -1.41, "RPBE": -1.32}, {"member": "InP", "r²SCAN+rVV10": -1.35, "HSE06-D3(BJ)": -1.16, "rev-vdW-DF2": -1.5, "RPBE": -1.4}, {"member": "In₀.₅Ga₀.₅P", "note": "Its own record lists a doubt.", "r²SCAN+rVV10": -1.35, "HSE06-D3(BJ)": -1.15, "rev-vdW-DF2": -1.49, "RPBE": -1.4}], "agreement": {"margin": 0.03, "all methods but RPBE": {"on_each_member's_sign": {"agree": 3, "disagree": 0}, "on_each_pair's_order": {"agree": 2, "disagree": 0, "too_close_to_tell": 1}}, "all methods": {"on_each_member's_sign": {"agree": 3, "disagree": 0}, "on_each_pair's_order": {"agree": 2, "disagree": 0, "too_close_to_tell": 1}}, "HSE06-D3(BJ) against r²SCAN+rVV10": {"on_each_member's_sign": {"agree": 3, "disagree": 0}, "on_each_pair's_order": {"agree": 2, "disagree": 0, "too_close_to_tell": 1}, "mean_difference": 0.197, "mean_absolute_difference_as_percent_of_the_mean_size": 14.9, "mean_absolute_difference_in_changes_between_members_as_percent_of_their_mean_size": 11.1}, "rev-vdW-DF2 against r²SCAN+rVV10": {"on_each_member's_sign": {"agree": 3, "disagree": 0}, "on_each_pair's_order": {"agree": 2, "disagree": 0, "too_close_to_tell": 1}, "mean_difference": -0.147, "mean_absolute_difference_as_percent_of_the_mean_size": 11.1, "mean_absolute_difference_in_changes_between_members_as_percent_of_their_mean_size": 11.1}, "RPBE against r²SCAN+rVV10": {"on_each_member's_sign": {"agree": 3, "disagree": 0}, "on_each_pair's_order": {"agree": 2, "disagree": 0, "too_close_to_tell": 1}, "mean_difference": -0.0533, "mean_absolute_difference_as_percent_of_the_mean_size": 4.0, "mean_absolute_difference_in_changes_between_members_as_percent_of_their_mean_size": 11.1}}}]}